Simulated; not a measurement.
{"defect": "Al in place of Hf", "place": "2.9 Å from the electrode's outer plane at interface 1", "stack": "monoclinic HfO₂(010) between Mo(110) electrodes", "series": ["Al in place of the oxide's cation, in a stack of monoclinic HfO₂(010) between Mo(110) electrodes, by its depth", "Impurities in place of the oxide's cation at interface 1, in a stack of monoclinic HfO₂(010) between Mo(110) electrodes, by the element", "Al in place of the oxide's cation at the interface, for monoclinic HfO₂ between electrodes, by the electrode"], "model": "The clean cell has 243 atoms and an area of 107 Å², with sides of 10.6 and 10.2 Å. It repeats the electrode and the oxide with no vacuum, so it's a shorted capacitor with two interfaces, whose outer planes of metal are 21.0 Å apart. The electrode is 5 atomic planes of bcc Mo(110). It's strained by +2.5% and −1.0% in the plane, to fit the oxide, which has r²SCAN's lattice. The oxide has its exact formula, with no further oxygen for the electrode. From interface 1 to 2, its planes of 8 cations have 8, 16, 16, 16, 16, 16, 16 and 8 O atoms before, between and after them. The learned potential PET-MAD annealed its faces from 2200 K, with springs that kept the electrode whole and the layers from mixing. r²SCAN took the lowest of 3 such stacks, tried 14 local disturbances on it (none of the last round lowered it by over 0.06 eV), and relaxed its atoms and period. It is one model, and a real interface has many structures.", "method": "Plane-wave PAW DFT, with waves that fade out about a cutoff of 510 eV and end at 561, a shifted 2×2×1 k-mesh and 0.2 eV of Gaussian smearing, extrapolated to none. The meta-GGA r²SCAN relaxed all the atoms. The screened hybrid HSE06, the meta-GGA LAK and the GGA PBEsol are single points on its structures. Each functional's last run had a search for lower electronic states, and a free spin unless a note says otherwise. A hybrid gives the oxide the widest gap of these, and is the least suited to the metal. The learned potential PET-MAD relaxed 14 starts at this site. r²SCAN relaxed 2 of the resulting forms. Before r²SCAN's lowest form was chosen, another learned potential relaxed 64 distortions of the best so far, and r²SCAN relaxed 3 of the new forms that it gave. The lattice is the clean stack's. Every formation energy includes r²SCAN's step to a 4×4×1 mesh, which is +0.04 eV. The oxide's band edges are its bulk's in the same functional, lined up by the potential at its inner atoms. The cell is neutral, so any charge on the defect comes from the electrodes, whose Fermi level sets it. Every value is for this cell's 9.4 × 10¹³ defects per cm², with no correction to a lone defect. Inside the oxide that density favours smaller charges, lowers a positive defect's levels and raises a negative one's. No value has vibrations or temperature.", "known_errors": "Against 10 measured barriers for electrons, in stacks with stoichiometric interfaces, HSE06 was 1.34 eV off on average (42% of their size), mostly too low. That failed our check, as it did no better between like cases than predicting no change. Against 8 measured barriers for electrons, in stacks with oxidised interfaces, HSE06 was 0.80 eV off on average (25% of their size), mostly too low. That failed our check, as it did no better between like cases than predicting no change. A defect's shift of the barrier had the measured sign in 9 of 9 cases in HSE06, as a median over sites, though 7 of those medians were under 0.1 eV. No formation energy or size of a shift was checked. Where this model's barriers differ from a real gate's, a defect inside the oxide can take another charge there, and its energy differs by about its charge times that. In r²SCAN, doubling the cell's area (at one k-point) lowered the formation energies of charged defects inside the oxide by 0.07 to 0.21 eV in HfO₂ (four cases, averaging 3.5% of their mean size) and by 0.4 to 0.5 eV in SiO₂ (three, 23%). It moved two in amorphous Al₂O₃ by −0.1 and +0.7 eV, the second of which had rebuilt the small cell's glass, and two at an interface by up to 0.06 eV. A harder search, from other random starts, agreed within 0.02 eV in 22 of 23 sampled cases, and lowered one O vacancy in a glass by 1.4 eV (23%). Both used only PET-MAD. Further starts from another learned potential lowered 5 of 50 cases by over 0.1 eV, by a median of 0.4 eV (19%) and up to 4.8, and the method says whether this case had those. No search annealed, so a lower form can still be missed, above all in a glass.", "notes": ["In r²SCAN O80 has left its site, 2.1 Å from the electrode's outer plane at interface 1, for a place 1.8 Å away and 1.8 Å from the electrode's outer plane at interface 1. So the values are of the defect together with that rearrangement."], "conventions": "A formation energy exchanges atoms with fcc Al and hcp Hf. A solid element has its r²SCAN structure and no spin, and a hybrid's energy for a metal is a doubtful zero. Edges and peaks count from the Fermi level, and the near atoms' places from the defect, with z rising through the oxide from interface 1 to 2. The barrier runs from the Fermi level to the oxide's conduction edge. The bands' shift fades towards a far electrode because the two are shorted. The barrier's shift follows that of the bands back to the nearer interface, and a positive one raises the electrode's effective work function. A peak is one in the density of Kohn–Sham states on the oxide's atoms near the defect, between −5 and +2.8 eV, and isn't a charge transition level. An orbital of both spins that lay wholly on those atoms would count as two states.", "the_site_in_the_clean_stack_in_r²SCAN": [{"atom": "Hf84", "bonds_angstrom": ["O 2.03", "O 2.07", "O 2.10", "O 2.11", "O 2.20", "Mo 3.41"], "bader_charge": 2.4}], "formation_energy_eV": {"HSE06": 1.36, "LAK": 1.22, "r²SCAN": 1.39, "PBEsol": 1.44}, "electron_barrier_of_the_clean_interface_eV": {"HSE06": 1.49, "LAK": 1.26, "r²SCAN": 1.12, "PBEsol": 0.87}, "shift_of_that_barrier_eV": {"HSE06": -0.02, "LAK": -0.04, "r²SCAN": -0.03, "PBEsol": -0.03}, "agreement_of_the_functionals": {"formation_energy": "the same sign in all, with a spread of 0.22 eV, or 16% of its mean size", "shift_of_the_barrier": "within 0.02 eV of zero in some, with a spread of 0.02 eV"}, "relaxed_structure": {"r²SCAN": {"bonds_angstrom": {"Al244": {"O92": 1.82, "O80": 1.85, "O97": 1.88, "O79": 1.9, "O100": 1.92}}, "new_bonds_between_host_atoms_angstrom": {"Mo65–O80": 2.13, "O80–Hf90": 2.24}, "broken_bonds_angstrom": {"O80–Hf88": 3.66}, "largest_move_of_a_host_atom_angstrom": {"within 5 Å": 1.81, "beyond": 0.18}, "near_atoms_angstrom": {"Al244": [0.0, 0.0, 0.0], "O92": [0.02, -1.75, 0.49], "O80": [-1.37, 0.46, -1.16], "O97": [1.26, 0.75, 1.19], "O79": [1.27, 0.7, -1.22], "O100": [-1.26, 0.72, 1.27], "Hf110": [0.06, 2.15, 2.24], "Hf91": [2.53, 2.0, 0.01], "O94": [-0.86, 3.08, 0.54], "Mo61": [1.08, -0.52, -3.02], "Hf90": [-2.57, 2.04, -0.12], "Hf88": [-1.57, -3.01, -0.01], "Mo64": [-1.57, -1.08, -2.83], "O104": [-2.55, -1.85, 1.37], "O116": [0.94, -1.18, 3.22], "O105": [2.7, -1.84, 1.45], "Mo65": [-1.32, 1.6, -2.95]}}}, "other_minima_without_the_electronic_search": {"r²SCAN": [{"eV_higher": 0.13, "bonded_to": "five O"}, {"eV_higher": 0.19, "bonded_to": "five O"}, {"eV_higher": 0.49, "bonded_to": "four O and one Mo"}]}, "electrons": {"HSE06": {"oxide_edges_nearest_the_defect_in_the_clean_stack_eV": {"valence": -4.2, "conduction": 1.49}, "those_edges_as_the_layer_of_defects_shifts_them_eV": {"valence": -4.19, "conduction": 1.49}, "peaks_that_it_adds_in_that_gap": "none found", "bader_electrons_gained_by_the_electrode": -0.47, "bader_charges": {"Al244": 2.57, "O92": -1.51, "O80": -1.47, "O97": -1.47, "O79": -1.44, "O100": -1.47}, "their_changes_from_the_clean_stack": {"O92": -0.15, "O80": -0.15, "O97": -0.08, "O79": -0.09, "O100": -0.06}, "spin_on_the_near_atoms_muB": 0.0, "shift_of_the_oxide's_bands_eV_by_distance_from_that_interface": {"5 Å": 0.01, "8 Å": -0.02, "11 Å": -0.01, "14 Å": -0.01, "17 Å": -0.01}}, "LAK": {"oxide_edges_nearest_the_defect_in_the_clean_stack_eV": {"valence": -3.54, "conduction": 1.26}, "those_edges_as_the_layer_of_defects_shifts_them_eV": {"valence": -3.54, "conduction": 1.26}, "peaks_that_it_adds_in_that_gap": "none found", "bader_electrons_gained_by_the_electrode": -0.5, "bader_charges": {"Al244": 2.59, "O92": -1.52, "O80": -1.47, "O97": -1.48, "O79": -1.45, "O100": -1.48}, "their_changes_from_the_clean_stack": {"O92": -0.15, "O80": -0.16, "O97": -0.08, "O79": -0.1, "O100": -0.06}, "spin_on_the_near_atoms_muB": 0.0, "shift_of_the_oxide's_bands_eV_by_distance_from_that_interface": {"5 Å": 0.0, "8 Å": -0.03, "11 Å": -0.02, "14 Å": -0.01, "17 Å": -0.01}}, "r²SCAN": {"oxide_edges_nearest_the_defect_in_the_clean_stack_eV": {"valence": -3.47, "conduction": 1.12}, "those_edges_as_the_layer_of_defects_shifts_them_eV": {"valence": -3.46, "conduction": 1.12}, "peaks_that_it_adds_in_that_gap": "none found", "bader_electrons_gained_by_the_electrode": -0.46, "bader_charges": {"Al244": 2.58, "O92": -1.5, "O80": -1.45, "O97": -1.46, "O79": -1.43, "O100": -1.46}, "their_changes_from_the_clean_stack": {"O92": -0.16, "O80": -0.16, "O97": -0.08, "O79": -0.1, "O100": -0.07}, "spin_on_the_near_atoms_muB": 0.0, "shift_of_the_oxide's_bands_eV_by_distance_from_that_interface": {"5 Å": 0.0, "8 Å": -0.03, "11 Å": -0.02, "14 Å": -0.01, "17 Å": -0.01}}, "PBEsol": {"oxide_edges_nearest_the_defect_in_the_clean_stack_eV": {"valence": -3.1, "conduction": 0.88}, "those_edges_as_the_layer_of_defects_shifts_them_eV": {"valence": -3.1, "conduction": 0.88}, "peaks_that_it_adds_in_that_gap": "none found", "bader_electrons_gained_by_the_electrode": -0.41, "bader_charges": {"Al244": 2.52, "O92": -1.45, "O80": -1.39, "O97": -1.41, "O79": -1.37, "O100": -1.41}, "their_changes_from_the_clean_stack": {"O92": -0.17, "O80": -0.16, "O97": -0.09, "O79": -0.1, "O100": -0.07}, "spin_on_the_near_atoms_muB": 0.0, "shift_of_the_oxide's_bands_eV_by_distance_from_that_interface": {"5 Å": 0.0, "8 Å": -0.03, "11 Å": -0.02, "14 Å": -0.01, "17 Å": -0.01}}}, "run_times": ["search of the defect's forms with the learned potential PET-MAD (243 atoms): 228 s on 16 vCPUs (AMD EPYC).", "relaxation with r²SCAN, 6 runs (243 atoms): 127 to 674 s each on 16 vCPUs (AMD EPYC, Intel Xeon).", "single point with r²SCAN, 4 runs (243 atoms): 264 to 1,310 s each on 32 vCPUs (AMD EPYC, Intel Xeon).", "relaxations with a learned potential, and not DFT (243 atoms): 12 s on one shared H100.", "single point with HSE06, 2 runs (243 atoms): 222 to 264 s each on one H200.", "single point with LAK, 2 runs (243 atoms): 887 to 3,051 s each on 32 vCPUs (AMD EPYC).", "single point with PBEsol, 2 runs (243 atoms): 430 to 627 s each on 32 vCPUs (AMD EPYC)."]}